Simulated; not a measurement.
{"formula": "BiB3O6", "space_group": "C2", "property": "the elastic constants, and the bulk, shear and Young's moduli", "method": {"name": "small strains, starting from the crystal as relaxed in LDA", "program": "our DFT code", "run_in": "LDA", "as_run": ["Our DFT code strained the relaxed crystal, in LDA."], "by_quantity": ["bulk modulus: LDA, Hill's mean"], "in_general": "The cell is strained slightly along each independent direction, its atoms are relaxed, and the elastic constants are read from the stresses, in the ground state's own method and magnetic order. The moduli are Hill's means for a dense polycrystal at 0 K. They say how a perfect crystal gives at first, and nothing of when it yields or breaks. Our DFT code, VASP or ABINIT gives the forces and stresses, and our own scripts fit the constants to them. Outside our DFT code they also relax the atoms, and they correct VASP's stress for its cutoff."}, "notes": ["Our DFT code strained the relaxed crystal, in LDA."], "caution": "Some of these results are doubtful; see the notes after them.", "values": {"bulk_modulus_in_GPa": 48, "shear_modulus_in_GPa": 34, "Young's_modulus_in_GPa": 84}, "structure": {"cell": {"a": 7.234, "b": 4.663, "c": 6.425, "beta": 104.08}, "sites": [["Bi", "2a", 0, 0, 0], ["B", "2b", 0, 0.6683, 0.5], ["B", "4c", 0.2491, 0.5253, 0.3051], ["O", "4c", 0.0893, 0.858, 0.6822], ["O", "4c", 0.1421, 0.4884, 0.4466], ["O", "4c", 0.2075, 0.6831, 0.1215]], "relaxed_in": "LDA", "starting_structure": "a measured one from the Crystallography Open Database"}, "notes_on_the_results": {"notes": ["Elastic constants in GPa (atoms relaxed under strains of about 1%, x along a and y in the plane of a and b): C₁₁ = 249, C₁₂ = 63.7, C₁₃ = 74.1, C₂₂ = 38.8, C₂₃ = 3.6, C₃₃ = 132, C₄₄ = 14.1, C₅₅ = 92.4, C₆₆ = 75.1, C₁₅ = −66.7, C₂₅ = 14.0, C₃₅ = −58.6, C₄₆ = −5.5.", "A polycrystal, by Hill's mean: bulk modulus 48.3 GPa, shear modulus 34.5 GPa, Young's modulus 83.5 GPa, Poisson's ratio 0.21. The crystal is so anisotropic that the mean is only a rough guide, since Reuss's and Voigt's bounds put the bulk modulus between 18.7 and 78.0 GPa and the shear modulus between 14.1 and 54.9 GPa."]}, "run_times": {"this_calculation": ["Our DFT code, LDA relaxation in a fixed cell for the elastic constants, 5 runs (10 atoms, 192 k-points): from 21 s (3 steps) to 69 s (8 steps) on 4 vCPUs, summing to 3.0 min.", "Our DFT code, LDA relaxation in a fixed cell for the elastic constants, 4 runs (10 atoms, 192 k-points): from 13 s (6 steps) to 24 s (7 steps) on 16 vCPUs, summing to 77 s.", "Together these used 32 vCPU-minutes."]}}